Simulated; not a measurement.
{"formula": "C4H8Br2CdN8", "space_group": "P2_1/c", "property": "relaxed structure and formation energy", "method": {"name": "r²SCAN+rVV10", "program": "dft", "known_error": "On molecular and organic crystals with hydrogen in our tests, none with a Hubbard U, it put 14 formation energies 0.1 eV per atom below their measured enthalpies, and made volumes 5% too small, on average. Its competing phases and elements may have used one too. Put on one zero, their energies agreed within 0.13 meV per atom in nine of ten, but about one magnetic run in fifty ended in another state."}, "notes": ["A learned potential took the relaxation's first steps, and DFT finished it. No distortion of lower symmetry was looked for, except any that an order of spins or orbitals brings, so the crystal may be unstable against one.", "The hull is built from a list of measured and predicted phases of these elements, in the same method. Most of those were relaxed by a learned potential and then loosely by DFT, which in a few left the potential's cell as it was.", "The formation energy leaves out zero-point energy, which matters with so much hydrogen, and in our tests those of compounds rich in N–H bonds lay 0.06 to 0.19 eV per atom below their measured enthalpies.", "An organic compound can lie far above the hull and still keep, since its bonds change only over high barriers.", "The groups are judged by their atoms' distances, and leave out bonds to metals.", "A label such as C1 counts that element's sites, in the structure's order.", "The formation energy is relative to hcp Cd, graphite, N₂ molecules, H₂ molecules and solid Br₂.", "Our list of phases has no other structure of this formula, so none was compared.", "The gap in r²SCAN+rVV10 is typically 20 to 30% too narrow, by our tests."], "structure": {"cell": {"a": 3.895, "b": 8.33, "c": 17.27, "beta": 101.29}, "sites": [["Cd", "2a", 0, 0, 0], ["C", "4e", -0.0059, 0.0131, 0.8103], ["C", "4e", 0.2049, 0.011, 0.6943], ["N", "4e", 0.0525, 0.5602, 0.2489], ["N", "4e", 0.0866, 0.5646, 0.6324], ["N", "4e", 0.2523, 0.5784, 0.1337], ["N", "4e", 0.3114, 0.1631, 0.7001], ["H", "4e", 0.1905, 0.697, 0.1318], ["H", "4e", 0.2178, 0.2379, 0.7376], ["H", "4e", 0.3591, 0.5318, 0.0899], ["H", "4e", 0.3971, 0.2142, 0.6539], ["Br", "4e", 0.4768, 0.7339, 0.4746]], "relaxed_in": "r²SCAN+rVV10", "before_relaxation": {"source": "a calculated one from the Materials Project", "space_group": "P2_1/c", "cell": {"a": 4.125, "b": 8.844, "c": 17.749, "beta": 94.17}, "sites": [["Cd", "2a", 0, 0, 0], ["C", "4e", 0.0037, 0.007, 0.8131], ["C", "4e", 0.1942, 0.0013, 0.6943], ["N", "4e", 0.0432, 0.5643, 0.2509], ["N", "4e", 0.0519, 0.5608, 0.6281], ["N", "4e", 0.2502, 0.5835, 0.1343], ["N", "4e", 0.2901, 0.1461, 0.697], ["H", "4e", 0.1914, 0.6956, 0.1327], ["H", "4e", 0.1945, 0.217, 0.735], ["H", "4e", 0.3579, 0.5384, 0.0899], ["H", "4e", 0.3749, 0.195, 0.6498], ["Br", "4e", 0.4996, 0.7194, 0.4731]]}}, "values": {"formation_energy_eV_per_atom": -0.265, "energy_above_hull_meV_per_atom": 95, "cohesive_energy_eV_per_atom": 4.27, "band_gap_eV": 4.03, "gap_is_direct": true, "least_direct_gap_eV": 4.03, "density_g_per_cm3": 2.66, "volume_Å3_per_atom": 11.94, "magnetic_order": "none", "covalent_groups_of_non_metals_per_formula_unit": {"C2H4N4": 2}, "dimensions_of_bonding": 1, "is_polar": false, "nearest_neighbours_Å": {"N–H": 1.01, "C–N": 1.18, "Cd–N": 2.31, "H–Br": 2.41}, "neighbours": {"Cd": "2 N at 2.31 Å (180° apart) and 4 Br (2 at 2.78 and 2 at 2.79 Å) [CdN₂Br₄ octahedron]", "C1": "2 N at 1.18 and 1.28 Å (172° apart)", "C2": "3 N (2 at 1.33 and 1 at 1.35 Å)", "N1": "2 C at 1.28 and 1.35 Å (123° apart)", "N2": "1 C at 1.18 Å and 1 Cd at 2.31 Å (C–N–Cd 137°)", "N3 and N4": "2 H at 1.01 to 1.02 Å (117 to 119° apart) and 1 C at 1.33 Å", "H1 and H2": "1 N at 1.02 Å, facing 1 N at 2.02 to 2.03 Å (N–H···N 148 to 177°)", "H3": "1 N at 1.01 Å, facing 1 Br at 2.84 Å (N–H···Br 142°)", "H4": "1 N at 1.02 Å, facing 1 Br at 2.41 Å (N–H···Br 163°)", "Br": "1 H at 2.41 Å (bonded to another atom) and 2 Cd at 2.78 and 2.79 Å (Cd–Br–Cd 89°)"}, "shortest_distances_of_other_pairs_Å": {"Cd–Cd": 3.89}, "lowest_mixture_of_other_formulas": [{"formula": "Cd(NH3)2Br2", "space_group": "C2/m", "share_of_atoms": 0.478, "formation_energy_eV_per_atom": -0.63, "structure_is_by_analogy": true}, {"formula": "C3H6N6", "space_group": "P2_1/c", "share_of_atoms": 0.217, "formation_energy_eV_per_atom": -0.23}, {"formula": "N2", "space_group": "P4_2/mnm", "share_of_atoms": 0.174, "formation_energy_eV_per_atom": -0.047, "structure_is_from": "the Materials Project"}, {"formula": "C", "share_of_atoms": 0.13}], "energy_above_that_mixture_meV_per_atom": 95}, "notes_on_the_results": {"notes": ["Through its 2 N and 4 Br, Cd shares edges with 2 Cd. That count leaves out C.", "The strongest bonds, judged by their lengths, form chains, and the shortest contact between those is N–H at 2.02 Å. Between atoms other than H it is N–N at 2.93 Å.", "The relaxed crystal is itself among the listed phases, one from the Materials Project, and the Materials Project or the COD lists a sample in its space group.", "No moments survive from a start with parallel spins.", "The band gap is direct, at Γ."]}, "run_times": {"relaxation_and_ground_state": ["The learned potential PET-MAD, first guess at the structure, which DFT may not use (46 atoms): 23 s on 4 vCPUs (AMD EPYC).", "r²SCAN+rVV10 single point (46 atoms, 16 k-points, spin-polarised): 16 s on 16 vCPUs (AMD EPYC).", "r²SCAN+rVV10 relaxation, 2 runs (46 atoms): 20 s (80 k-points, 2 steps) and 24 s (16 k-points, 13 steps) on 16 vCPUs (AMD EPYC).", "r²SCAN+rVV10 single point with band energies, 2 runs (46 atoms, 16 k-points): 9 s (bands at 5 k-points) and 10 s (bands at 36 k-points) on 16 vCPUs (AMD EPYC).", "Together these used 23 vCPU-minutes."]}}